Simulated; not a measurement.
{"formula": "TlCoCl4", "space_group": "P-1", "property": "Bader charges", "method": {"name": "r²SCAN+U+rVV10 (U = 2.3 eV on Co), with Bader's analysis of the density", "program": "our DFT code", "known_error": "In our tests on over 100 crystals, our DFT code's and VASP's mean charges of an element differed by 0.01 e in the median, and by about 0.3 e at most, in perchlorates, where our DFT code's match a calculation with all the electrons."}, "notes": ["A Bader charge is not an oxidation state: in a salt it's usually smaller, and in an alloy it also counts how the atoms share the space.", "Our own script averages the atoms' charges, and gives any maximum of the density on a bond between two like atoms of a non-metal or metalloid to those atoms.", "The values leave out spin–orbit coupling.", "The remaining notes are on the crystal's structure and ground state.", "In our tests on five chlorides and bromides, the gap in r²SCAN with a U was up to 1.5 eV too narrow.", "r²SCAN+U+rVV10 can choose the wrong magnetic order, or give one to a crystal that really has none.", "With a U, an order of the d orbitals can distort a crystal far more than it really does."], "structure": {"cell": {"a": 6.583, "b": 7.002, "c": 7.815, "alpha": 92.43, "beta": 108.18, "gamma": 101.63}, "sites": [["Tl", "2i", 0.0313, 0.2528, 0.2513], ["Co", "2i", 0.4123, 0.2452, 0.7629], ["Cl", "2i", 0.2308, 0.6716, 0.1547], ["Cl", "2i", 0.2761, 0.9917, 0.5577], ["Cl", "2i", 0.2928, 0.1519, 0.9837], ["Cl", "2i", 0.2962, 0.4971, 0.6447]], "relaxed_in": "r²SCAN+U+rVV10 (U = 2.3 eV on Co)", "starting_structure": "a calculated one from the Alexandria database"}, "values": {"mean_charges_e": {"Tl": 0.81, "Co": 1.39, "Cl": -0.55}, "mean_basin_volumes_Å3": {"Tl": 29.8, "Co": 11.3, "Cl": 31.3}}, "ground_state": {"method": "r²SCAN+U+rVV10", "program": "our DFT code", "energy_above_hull_meV_per_atom": 160, "magnetic_order": "antiferromagnetic"}, "notes_on_the_results": {"notes": ["The remaining notes are on the crystal's structure and ground state.", "The crystal's relaxation began in space group C2/c with 12 atoms in the primitive cell, and didn't keep that symmetry."]}, "run_times": {"this_property": ["Our DFT code, r²SCAN+U+rVV10 single point with Bader charges (24 atoms, 80 k-points, spin-polarised): 4.1 min on 16 vCPUs (Intel Xeon)."]}}